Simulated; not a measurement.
{"material": "amorphous HfSiO₄", "defect": "interstitial Al", "method": "These results are calculated by density functional theory, in the hybrid HSE06 unless a key names another functional. The film is modelled by 6 periodic cells, with no surface, which were chosen from 8 for a low energy, a wide gap and few dangling bonds. First the learned potential PET-MAD-S 1.6 quenched them from the melt at about 70 K/ps, with springs to keep hot anions from pairing. r²SCAN then aged each by keeping whichever of over 100 local disturbances lowered it, and r²SCAN+rVV10 relaxed it to zero stress. Plain r²SCAN then relaxed its atoms once more. Each site is a random hollow of a cell. The film only relaxes about the defect, and isn't melted or annealed with it, so an impurity that was there during growth may be bonded otherwise. The search can move the defect by a bond or more, and to another place at each charge. Our plane-wave PAW DFT code relaxed each charge at fixed volume and spin, first in r²SCAN (500 eV) from distorted starts and from the neighbouring charges' structures, and then in HSE06 (450 eV) from the best of those, at Γ. Spin–orbit coupling and zero-point motion are left out. Charged cells have Kumagai and Oba's correction, and vertical levels that of Gake et al., both in our own code, with the film's dielectric constants from perturbation theory in r²SCAN, at Γ in one to three of its cells.", "known_error": "In our tests, mostly on vacancies, H and main-group guests in oxides and nitrides, a site's thermodynamic level in HSE06 moved by 0.05 eV in VASP at the same structures (root mean square), by 0.2 in a cell four times as large, and by 0.2 with 60% more starts, which moved a mean of six sites by 0.1. Most hardly moved, and a few by 1 eV or more. Those starts moved HSE06's vertical levels by 0.4 eV, and formation energies in both HSE06 and r²SCAN by 0.2, apart from two sites in Si₃N₄. Where we compared them, HSE06's gaps of such cells lay from about 1.5 eV under measured ones (SiO₂ and AlN) to about 1 over (Nb₂O₅), so whether a level near an edge is in a real film's gap isn't settled.", "check_against_measurements": "In HSE06, eleven vertical levels in amorphous oxides were 0.9 eV from measured absorption, photoemission and detrapping energies (root mean square), which misses our bar of 0.6, though an absorption also has the attraction that these leave out. The error in a change was 1.2 eV, against 2.1 for predicting none. HSE06's thermodynamic levels in two silicate glasses failed against redox potentials in melts: under 80% of pairs were in order, and changes were worse than predicting none. A melt compensates each charge and these cells don't, and the errors follow the defect's charge, by about 1 eV for each unit.", "definitions": "A level is the Fermi level at which two relaxed charges are equal in energy, whatever barrier lies between them. A vertical level keeps the atoms of its first charge, and has no attraction between electron and hole. Each method's edges are its own highest filled and lowest empty levels of the same cell with nothing added. They can be tail states, and they and the film's own traps can lie on the miscoordinated atoms that a fast quench leaves. U is the level at which a charge gains an electron less that at which it loses one. It is given only at sites where every carrier is on or beside the defect, and the spin on the Al changes in both steps with no bond between anions made or broken, so its mean needn't be the difference of the mean levels. A carrier counts as spread if under about half of it lies in a sphere of 15 atoms' volume. So small a cell can't hold a shallow, hydrogen-like state. A state with no unpaired electron is spin-restricted. Each method has its own state of each charge, which is the lowest that it found, except that one with a spread carrier has to be 0.7 eV lower to count, and one with a carrier trapped elsewhere 0.5 eV. Charges that weren't tried can be lower, as the film itself can trap further carriers. A bond is any contact within 0.45 Å of the covalent radii's sum that no third atom bridges at over 80°. Formation energies have the Fermi level at the method's own valence edge, and exchange atoms with fcc Al. They leave out what the glass itself gained, where undoing the defect shows a gain. If the Al held all the change, its formal valence would be the charge.", "charges_tried": ["+3", "+2", "+1"], "sites": 6, "levels": [{"charges": "+3/+2", "above_valence_edge_in_hse06_ev": {"mean": 3.94, "standard_deviation": 0.4, "sites": 6}, "below_conduction_edge_in_hse06_ev": {"mean": 2.0, "standard_deviation": 0.43, "sites": 6}, "above_valence_edge_by_site_in_hse06_ev": [4.07, 3.56, 4.0, 4.43, 3.37, 4.21], "above_valence_edge_in_r2scan_ev": {"mean": 3.06, "standard_deviation": 0.37, "sites": 6}}, {"charges": "+2/+1", "above_valence_edge_in_hse06_ev": {"mean": 3.47, "standard_deviation": 0.31, "sites": 6}, "below_conduction_edge_in_hse06_ev": {"mean": 2.47, "standard_deviation": 0.29, "sites": 6}, "above_valence_edge_by_site_in_hse06_ev": [3.58, 3.59, 3.83, 3.12, 3.06, 3.63], "above_valence_edge_in_r2scan_ev": {"mean": 2.77, "standard_deviation": 0.26, "sites": 6}}, {"charges": "+3/+1", "above_valence_edge_in_hse06_ev": {"mean": 3.71, "standard_deviation": 0.27, "sites": 6}, "below_conduction_edge_in_hse06_ev": {"mean": 2.23, "standard_deviation": 0.28, "sites": 6}, "above_valence_edge_by_site_in_hse06_ev": [3.83, 3.58, 3.92, 3.78, 3.22, 3.92], "above_valence_edge_in_r2scan_ev": {"mean": 2.92, "standard_deviation": 0.27, "sites": 6}}], "vertical_levels": [{"from_charge": "+2", "to_charge": "+3", "above_valence_edge_in_hse06_ev": {"mean": 1.56, "standard_deviation": 0.7, "sites": 6}, "below_conduction_edge_in_hse06_ev": {"mean": 4.37, "standard_deviation": 0.69, "sites": 6}, "above_valence_edge_by_site_in_hse06_ev": [2.01, 1.81, 2.19, 1.16, 0.33, 1.89]}, {"from_charge": "+2", "to_charge": "+1", "above_valence_edge_in_hse06_ev": {"mean": 5.05, "standard_deviation": 0.26, "sites": 3}, "below_conduction_edge_in_hse06_ev": {"mean": 0.86, "standard_deviation": 0.29, "sites": 3}, "above_valence_edge_by_site_in_hse06_ev": [5.35, null, null, 4.96, 4.85, null], "notes_on_hse06": ["At 3 of the 6 sites there is no value, as a carrier lay away from the defect, the orbital nearest the gap wasn't the defect's, the changed state wasn't found on it, or a calculation failed. The mean leaves such sites out."]}, {"from_charge": "+1", "to_charge": "+2", "above_valence_edge_in_hse06_ev": {"mean": 0.95, "standard_deviation": 0.6, "sites": 6}, "below_conduction_edge_in_hse06_ev": {"mean": 4.99, "standard_deviation": 0.62, "sites": 6}, "above_valence_edge_by_site_in_hse06_ev": [1.28, 0.18, 1.62, 0.33, 0.83, 1.45]}], "u_by_charge_in_hse06_ev": {"+2": {"mean": -0.47, "standard_deviation": 0.47, "sites": 6}}, "states_in_hse06": [{"charge": "+3", "sites_where_it_is_the_lowest_of_the_charges_tried_somewhere_in_the_gap": 6, "sites_by_unpaired_electrons": {"0": 6}, "bonds_of_the_added_Al": {"O": {"mean_number": 4.2, "mean_length_angstrom": 1.83}}, "formation_energy_in_r2scan_ev": {"mean": -7.92, "standard_deviation": 0.71, "sites": 6}}, {"charge": "+2", "sites_by_where_its_carriers_lie": {"on or beside the defect": 6}, "sites_where_it_is_the_lowest_of_the_charges_tried_somewhere_in_the_gap": 1, "sites_by_unpaired_electrons": {"1": 6}, "sites_by_element_with_most_spin": {"Al": 5, "Hf": 1}, "spin_on_the_added_Al_where_the_state_has_unpaired_electrons": {"mean": 0.58, "standard_deviation": 0.15, "sites": 6}, "bonds_of_the_added_Al": {"O": {"mean_number": 3.8, "mean_length_angstrom": 1.94}}, "formation_energy_in_r2scan_ev": {"mean": -4.85, "standard_deviation": 0.58, "sites": 6}}, {"charge": "+1", "sites_by_where_its_carriers_lie": {"on or beside the defect": 6}, "sites_where_it_is_the_lowest_of_the_charges_tried_somewhere_in_the_gap": 6, "sites_by_unpaired_electrons": {"0": 6}, "bonds_of_the_added_Al": {"O": {"mean_number": 2.3, "mean_length_angstrom": 1.9}, "Hf": {"mean_number": 0.2, "mean_length_angstrom": 3.1}, "Si": {"mean_number": 0.2, "mean_length_angstrom": 2.38}}, "formation_energy_in_r2scan_ev": {"mean": -2.08, "standard_deviation": 0.4, "sites": 6}}], "film": {"cells": 6, "atoms_in_a_cell": {"Hf": 18, "O": 72, "Si": 18}, "atoms_of_all_its_cells_by_number_of_bonds_in_r2scan": {"Hf": {"5": 20, "6": 59, "7": 25, "8": 4}, "O": {"2": 219, "3": 196, "4": 17}, "Si": {"4": 107, "5": 1}}, "density_in_r2scan_rvv10_g_per_cm3": 5.42, "static_dielectric_constant_in_r2scan": 9.19, "electronic_dielectric_constant_in_r2scan": 3.09, "gap_in_hse06_ev": 5.94, "gap_in_r2scan_ev": 4.77, "cells_found_to_trap_one_hole_stably_with_nothing_added_in_hse06": "6 of 6", "level_of_that_hole_above_valence_edge_in_hse06_ev": {"mean": 0.82, "standard_deviation": 0.19, "sites": 6}, "cells_found_to_trap_one_electron_stably_with_nothing_added_in_hse06": "6 of 6", "level_of_that_electron_above_valence_edge_in_hse06_ev": {"mean": 5.36, "standard_deviation": 0.13, "sites": 6}}, "run_times": ["a batch of r²SCAN relaxations in our DFT code, 133 runs (108 to 109 atoms): 13 to 642 s each on 16 vCPUs (AMD EPYC).", "a batch of HSE06 relaxations in our DFT code, 31 runs (108 to 109 atoms): 52 to 393 s each on 16 vCPUs (AMD EPYC).", "a batch of HSE06 single points in our DFT code, 6 runs (109 atoms): 169 to 251 s each on 16 vCPUs (AMD EPYC)."]}